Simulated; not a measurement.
{"material": "amorphous SiO₂/largely crystalline HfO₂ with an oxide layer of 75% Sr and 25% Ge", "family": "dipole layers between amorphous silica and largely crystalline hafnia", "design": {"dopant": "Ge", "codopant": "Sr", "share": 75}, "added_cations_1e14_per_cm2": {"Ge": 1.81, "Sr": 5.44}, "method": "Learned potentials made this structure. NEP89 quenched the two films, and PET-MAD relaxed them, and then, with every mass set to 25 u, melted the middle of the stack at 5000 K, held it at 3200 K for 4.5 ps, cooled it to 1400 K in 9 ps and then to 100 K, and relaxed it. r²SCAN at 500 eV (PAW, Γ point, dipole correction) then relaxed it for up to 12 steps, towards 0.12 eV/Å. Atoms tagged 0 stayed where the potentials put them, and those tagged 2 moved as one body. The undoped stacks' and crystalline oxides' values were calculated beforehand in the DFT code, with the same PAW files. A threshold shift is the vacuum step of a blank, which is the same stack with a layer of HfO₂, less this stack's.", "check_against_measurements": "This method missed its check: for six elements, differences between mean shifts were 0.32 V off, where 0.25 was allowed and predicting no change gives 0.44. That supports a large change's direction, and not its size. The other quantities are unchecked. No measured shift was compared for Ge. Measured with Sr alone, in other stacks: the most negative of five caps of unknown dose (Kirsch et al., Applied Physics Letters, 2008), whose shifts were 0.25 to 0.6 V in size (Sivasubramani et al., VLSI Symposium 2007).", "limits": "There is no silicon channel, gate metal or fixed charge, and the layer was put at the interface by hand. The potentials have no explicit long-range electrostatics. PET-MAD's energies favour large dipoles more than r²SCAN's do, so it probably exaggerates differences between layers. The slab's free faces can set its gap. The melt's height is fixed by an assumed volume for each oxide, which the added thickness mostly repeats.", "note": "This is one small glass. Its step scatters from glass to glass by 0.6 to 1.2 V, depending on the layer, so only the mean of many is a prediction. A state's shares are as the DFT code divides it among the atoms, and another division would give other shares.", "zero_of_the_shifts": "The blank only adds HfO₂ to HfO₂, which should shift nothing, yet its vacuum step lies 0.26 ± 0.05 V from that of the stack with no layer, for an unknown cause. So the zero of these shifts is unsure by about that much, and those from the blank were mostly more negative than the measured ones.", "threshold_shift_of_all_cells_V": {"mean": -0.923, "standard_error": 0.083, "cells": 128, "mean_from_the_stack_with_no_layer": -0.659}, "r2SCAN": {"vacuum_step_hafnia_less_silica_eV": 1.499, "slab_gap_eV": 2.524, "highest_filled_state_shares": {"O": 0.95, "Si": 0.0, "Hf": 0.05, "Sr": 0.0, "Ge": 0.0}, "lowest_empty_state_shares": {"O": 0.7, "Si": 0.23, "Hf": 0.0, "Sr": 0.07, "Ge": 0.0}, "threshold_shift_V": -2.914, "largest_force_left_eV_per_angstrom": 0.202, "dopants": {"Ge": {"effective_coordination_number": 4.76, "oxygen_bond_angstrom": 1.822, "share_of_its_oxygens_on_Si": 0.12, "share_of_its_oxygens_on_Hf": 0.75}, "Sr": {"effective_coordination_number": 4.66, "oxygen_bond_angstrom": 2.503, "share_of_its_oxygens_on_Si": 0.55, "share_of_its_oxygens_on_Hf": 0.45}}, "Si_O_Si_bridges": 43, "oxygens_on_one_Si": 10, "O_O_bonds": 0}, "structure_from_the_learned_potentials": {"cell_angstrom": [10.5, 10.5, 29.0], "elements": "O O O O O Si Si O Si Si Si O Si Si O O O Si O Si Si O O Si Si Si O O O O O Si O O O O O O O O Si O O O Si O O O O O O O O Si O O O Si Si O Si Si Si O Si O Si O O O O O Hf O O O Hf O Hf O O O O O O O Hf O O O Hf Hf O O O O Hf O O O O O O Hf Hf O Hf O Hf O O Hf O O Hf Hf O O Hf O Hf O Hf O Hf O Hf O O Hf O Hf O O Hf O O O O O O O Hf Hf Sr O Ge O O Sr O O O Sr Ge Sr O O Sr Sr O O", "tags": "101011000000111100101101001100010011001110100001010111001011010010110110211222221212112212212221212111111112222111222112211211122212121221211211111111111111111111", "positions_angstrom": [[9.637, 10.072, 10.016], [6.463, 9.793, 5.22], [9.106, 5.39, 12.844], [7.145, 3.904, 5.601], [1.867, 4.456, 18.315], [9.28, 0.783, 8.99], [5.062, 9.721, 6.058], [4.737, 3.018, 6.144], [2.286, 0.317, 6.138], [1.471, 7.931, 7.407], [6.609, 5.971, 8.494], [3.157, 4.156, 7.874], [1.494, 7.122, 10.336], [9.976, 5.154, 11.558], [1.341, 8.128, 9.044], [1.904, 1.696, 11.926], [5.326, 6.929, 8.119], [5.747, 4.28, 6.336], [3.266, 3.847, 12.766], [3.699, 2.698, 7.334], [2.868, 7.801, 13.037], [3.647, 6.405, 13.108], [3.79, 0.089, 5.502], [2.1, 3.266, 11.807], [8.681, 3.822, 6.169], [6.807, 9.943, 8.488], [2.235, 7.929, 11.521], [5.63, 8.145, 11.839], [4.597, 8.189, 5.949], [6.177, 4.528, 7.887], [0.676, 4.201, 8.513], [5.087, 9.639, 12.34], [8.748, 3.639, 7.789], [8.982, 10.395, 5.281], [10.328, 9.152, 12.531], [6.764, 6.307, 10.098], [1.889, 9.407, 6.85], [8.011, 6.479, 7.773], [9.822, 2.147, 9.661], [7.598, 0.82, 8.947], [2.183, 4.442, 9.102], [4.516, 2.015, 8.553], [6.787, 2.325, 12.735], [9.978, 0.842, 7.498], [9.97, 1.032, 5.882], [5.452, 10.163, 7.598], [8.366, 7.775, 5.458], [2.609, 3.349, 10.226], [2.732, 6.909, 7.155], [4.791, 0.192, 11.156], [0.962, 0.732, 5.274], [7.835, 1.199, 14.851], [6.144, 10.245, 13.406], [3.667, 4.966, 13.924], [9.45, 2.54, 5.522], [2.49, 1.681, 7.012], [8.225, 8.208, 11.421], [7.912, 9.303, 5.799], [9.158, 9.561, 11.557], [6.541, 8.944, 9.658], [9.066, 6.73, 6.513], [6.791, 7.818, 10.781], [4.341, 6.862, 6.81], [4.889, 5.607, 5.904], [7.271, 0.929, 13.34], [9.337, 5.275, 5.831], [9.745, 3.66, 9.058], [8.371, 0.328, 12.232], [0.046, 7.358, 6.843], [2.388, 5.883, 9.78], [9.138, 4.519, 10.275], [7.828, 9.237, 7.433], [9.589, 9.396, 22.24], [7.298, 0.08, 17.348], [0.127, 6.95, 16.747], [0.202, 0.646, 21.96], [6.921, 7.646, 23.33], [5.769, 2.396, 23.77], [4.33, 2.394, 22.25], [2.961, 9.388, 23.712], [5.386, 7.817, 18.67], [0.517, 5.896, 23.776], [1.145, 7.276, 19.479], [5.77, 5.899, 23.77], [9.833, 9.785, 16.953], [6.723, 9.728, 19.743], [6.922, 4.147, 23.336], [2.96, 5.891, 23.724], [3.677, 9.443, 20.052], [0.203, 4.144, 21.963], [9.587, 2.396, 22.242], [3.078, 7.607, 19.473], [2.924, 0.644, 21.765], [5.45, 4.144, 21.954], [2.961, 2.387, 23.729], [2.475, 4.986, 15.032], [9.588, 5.896, 22.238], [4.724, 8.888, 16.332], [0.518, 2.394, 23.78], [1.71, 2.636, 19.942], [6.834, 2.16, 19.688], [2.16, 10.465, 15.58], [9.044, 1.808, 17.808], [2.838, 8.643, 16.149], [8.911, 5.615, 17.232], [10.369, 4.284, 16.701], [8.151, 0.776, 19.536], [5.451, 7.642, 21.944], [4.332, 5.892, 22.249], [2.927, 7.632, 21.764], [8.208, 2.4, 23.708], [7.067, 7.675, 19.85], [4.984, 4.229, 18.552], [4.168, 2.266, 20.191], [1.67, 7.642, 23.349], [1.668, 4.141, 23.356], [8.177, 4.146, 21.751], [6.705, 5.814, 20.138], [3.328, 4.035, 19.646], [8.177, 0.65, 21.75], [6.918, 0.647, 23.333], [8.521, 7.322, 18.469], [2.833, 0.906, 19.581], [8.209, 9.397, 23.7], [0.078, 3.069, 18.703], [4.108, 0.646, 18.076], [5.519, 9.824, 18.014], [2.925, 4.134, 21.772], [0.519, 9.394, 23.777], [4.334, 9.392, 22.242], [7.248, 4.465, 17.259], [1.67, 0.642, 23.351], [3.834, 5.94, 20.185], [0.205, 7.647, 21.955], [6.943, 4.059, 19.227], [5.77, 9.396, 23.763], [8.209, 5.9, 23.702], [2.97, 6.914, 17.317], [8.18, 7.644, 21.748], [1.922, 7.906, 14.364], [8.082, 6.246, 15.535], [5.448, 0.646, 21.948], [10.336, 8.358, 18.51], [1.527, 5.481, 16.692], [2.841, 0.67, 9.878], [5.09, 4.783, 14.597], [0.884, 0.295, 16.752], [9.548, 9.493, 19.968], [9.143, 4.539, 19.048], [9.71, 7.331, 14.228], [10.305, 1.194, 15.556], [3.73, 9.191, 13.149], [9.587, 2.133, 20.184], [5.985, 2.301, 10.469], [8.696, 0.764, 16.405], [5.385, 6.016, 16.819], [1.293, 1.368, 18.029], [0.745, 4.159, 11.873], [0.988, 0.404, 13.591], [7.409, 4.149, 14.418], [1.697, 9.261, 17.785], [0.113, 6.535, 10.915]]}, "structure_after_r2SCAN": {"cell_angstrom": [10.5, 10.5, 29.0], "elements": "O O O O O Si Si O Si Si Si O Si Si O O O Si O Si Si O O Si Si Si O O O O O Si O O O O O O O O Si O O O Si O O O O O O O O Si O O O Si Si O Si Si Si O Si O Si O O O O O Hf O O O Hf O Hf O O O O O O O Hf O O O Hf Hf O O O O Hf O O O O O O Hf Hf O Hf O Hf O O Hf O O Hf Hf O O Hf O Hf O Hf O Hf O Hf O O Hf O Hf O O Hf O O O O O O O Hf Hf Sr O Ge O O Sr O O O Sr Ge Sr O O Sr Sr O O", "tags": "101011000000111100101101001100010011001110100001010111001011010010110110211222221212112212212221212111111112222111222112211211122212121221211211111111111111111111", "positions_angstrom": [[9.666, 10.053, 9.95], [6.463, 9.793, 5.22], [9.165, 5.382, 12.858], [7.145, 3.904, 5.601], [1.814, 4.337, 18.035], [9.258, 0.796, 8.989], [5.062, 9.721, 6.058], [4.737, 3.018, 6.144], [2.286, 0.317, 6.138], [1.471, 7.931, 7.407], [6.609, 5.971, 8.494], [3.157, 4.156, 7.874], [1.53, 7.13, 10.315], [10.017, 5.134, 11.575], [1.344, 8.156, 9.03], [1.867, 1.566, 11.63], [5.326, 6.929, 8.119], [5.747, 4.28, 6.336], [3.338, 3.541, 12.618], [3.699, 2.698, 7.334], [2.841, 7.59, 12.949], [3.487, 6.124, 12.78], [3.79, 0.089, 5.502], [2.061, 3.138, 11.683], [8.681, 3.822, 6.169], [6.807, 9.943, 8.488], [2.33, 7.984, 11.42], [5.669, 8.043, 11.838], [4.597, 8.189, 5.949], [6.177, 4.528, 7.887], [0.676, 4.201, 8.513], [5.035, 9.478, 12.385], [8.748, 3.639, 7.789], [8.982, 10.395, 5.281], [10.415, 9.073, 12.39], [6.762, 6.285, 10.083], [1.889, 9.407, 6.85], [8.011, 6.479, 7.773], [9.832, 2.149, 9.651], [7.609, 0.802, 8.913], [2.176, 4.466, 9.074], [4.516, 2.015, 8.553], [6.785, 2.242, 12.551], [9.978, 0.842, 7.498], [9.97, 1.032, 5.882], [5.452, 10.163, 7.598], [8.366, 7.775, 5.458], [2.651, 3.388, 10.171], [2.732, 6.909, 7.155], [4.556, 0.001, 11.238], [0.962, 0.732, 5.274], [7.808, 1.192, 14.689], [6.129, 10.194, 13.327], [3.675, 4.769, 13.725], [9.45, 2.54, 5.522], [2.49, 1.681, 7.012], [8.272, 8.149, 11.306], [7.912, 9.303, 5.799], [9.207, 9.487, 11.471], [6.504, 8.937, 9.647], [9.066, 6.73, 6.513], [6.806, 7.793, 10.749], [4.341, 6.862, 6.81], [4.889, 5.607, 5.904], [7.259, 0.867, 13.199], [9.337, 5.275, 5.831], [9.737, 3.662, 9.066], [8.422, 0.22, 12.194], [0.046, 7.358, 6.843], [2.417, 5.919, 9.702], [9.178, 4.551, 10.273], [7.828, 9.237, 7.433], [9.573, 9.219, 21.962], [7.241, -0.103, 17.077], [0.046, 6.796, 16.536], [0.185, 0.47, 21.682], [6.904, 7.469, 23.053], [5.753, 2.219, 23.492], [4.313, 2.218, 21.972], [2.945, 9.211, 23.434], [5.32, 7.637, 18.439], [0.5, 5.72, 23.498], [1.14, 7.163, 19.172], [5.753, 5.723, 23.492], [9.764, 9.583, 16.56], [6.711, 9.528, 19.5], [6.905, 3.97, 23.058], [2.943, 5.714, 23.446], [3.677, 9.285, 19.76], [0.186, 3.968, 21.685], [9.57, 2.22, 21.964], [3.09, 7.435, 19.218], [2.908, 0.468, 21.487], [5.433, 3.968, 21.676], [2.944, 2.21, 23.451], [2.514, 4.722, 14.834], [9.571, 5.72, 21.961], [4.775, 8.721, 16.098], [0.501, 2.217, 23.502], [1.684, 2.488, 19.66], [6.776, 1.959, 19.425], [2.06, 10.306, 15.212], [8.984, 1.645, 17.601], [2.884, 8.564, 15.873], [8.871, 5.469, 17.05], [10.314, 4.175, 16.385], [8.127, 0.601, 19.318], [5.434, 7.466, 21.666], [4.316, 5.716, 21.971], [2.91, 7.456, 21.486], [8.192, 2.223, 23.43], [7.004, 7.471, 19.634], [4.93, 4.048, 18.228], [4.133, 2.092, 19.888], [1.653, 7.465, 23.071], [1.651, 3.964, 23.078], [8.161, 3.969, 21.473], [6.67, 5.596, 19.815], [3.281, 3.865, 19.363], [8.161, 0.474, 21.473], [6.902, 0.47, 23.055], [8.503, 7.172, 18.288], [2.801, 0.74, 19.311], [8.192, 9.22, 23.422], [0.049, 2.895, 18.45], [4.013, 0.424, 17.749], [5.484, 9.66, 17.806], [2.908, 3.957, 21.494], [0.502, 9.217, 23.499], [4.318, 9.216, 21.964], [7.236, 4.242, 16.951], [1.653, 0.466, 23.073], [3.805, 5.755, 19.902], [0.189, 7.47, 21.677], [6.857, 3.838, 18.906], [5.753, 9.219, 23.485], [8.193, 5.723, 23.425], [2.928, 6.813, 17.005], [8.163, 7.467, 21.47], [1.87, 7.588, 14.24], [7.932, 6.209, 15.429], [5.431, 0.47, 21.67], [10.304, 8.216, 18.238], [1.485, 5.353, 16.425], [2.782, 0.3, 9.76], [5.148, 4.697, 14.278], [0.848, 0.118, 16.477], [9.561, 9.383, 19.671], [9.104, 4.364, 18.781], [9.598, 7.398, 14.283], [10.251, 1.149, 15.4], [3.814, 8.865, 13.299], [9.575, 1.964, 19.919], [5.188, 2.512, 10.9], [8.649, 0.62, 16.208], [5.4, 5.925, 16.564], [1.24, 1.187, 17.769], [0.754, 4.065, 11.856], [0.763, 0.538, 13.405], [7.477, 4.013, 14.374], [1.63, 9.126, 17.439], [0.203, 6.492, 10.931]]}, "run_times": ["melt and quench of 2 cells with the learned potential PET-MAD, 64 runs (162 atoms): 2,434 to 6,188 s each on 4 vCPUs (AMD EPYC, Intel Xeon).", "r²SCAN relaxation, 128 runs (162 atoms): 106 to 1,242 s each on 16 vCPUs (AMD EPYC, Intel Xeon).", "HSE06 single point, 4 runs (162 atoms): 413 to 866 s each on 16 vCPUs (AMD EPYC, Intel Xeon)."]}